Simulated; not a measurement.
{"formula": "TlV3O6(SeO3)2", "space_group": "P6_3", "property": "effective masses", "method": {"name": "r²SCAN+rVV10 without spin–orbit coupling or phonons, as the bare bands' conductivity masses, averaged over each edge's carriers at 300 K", "program": "The DFT code and BoltzTraP2 26.3.1"}, "notes": ["A carrier's mass is the harmonic mean over directions.", "The distance to the next band is the least at one k-point, among the states within 0.1 eV of the edge.", "Spin–orbit coupling on its heavy atoms can change the masses markedly.", "Values are capped at 50 mₑ. A heavier mass is only rough, and the interpolation's noise can make it far too light.", "Coordinates of k are in the reciprocal axes of the conventional cell.", "The remaining notes are on the crystal's structure and ground state.", "In our tests on thirteen oxides of pentavalent V, the gap in r²SCAN was from 13% narrower than the measured one to 30% wider, and more often wider."], "caution": "Some of these results are doubtful; see the notes after them.", "structure": {"cell": {"a": 7.06, "c": 11.287}, "sites": [["Tl", "2b", "1/3", "2/3", 0.016], ["V", "6c", 0.1233, 0.3343, 0.3615], ["Se", "2a", 0, 0, 0.1363], ["Se", "2b", "1/3", "2/3", 0.5922], ["O", "6c", 0.0797, 0.5396, 0.3354], ["O", "6c", 0.1179, 0.8656, 0.2027], ["O", "6c", 0.1239, 0.8707, 0.8953], ["O", "6c", 0.1983, 0.7828, 0.5268]], "relaxed_in": "r²SCAN+rVV10", "starting_structure": "a calculated one from the Materials Project"}, "values": {"electron_mass_mₑ": 11, "electron_masses_by_direction_mₑ": {"in the ab plane": 9.3, "along c": 22}, "electron_density_of_states_mass_mₑ": 16, "effective_density_of_conduction_states_at_300_K_per_cm3": 1.7e+21, "conduction_bottom_at": "near k = (0, 0, 0.33)", "distance_to_the_next_conduction_band_eV": 0.0, "hole_mass_mₑ": 3.8, "hole_masses_by_direction_mₑ": {"in the ab plane": 2.6, "along c": "over 50"}, "hole_density_of_states_mass_mₑ": 12, "effective_density_of_valence_states_at_300_K_per_cm3": 1e+21, "valence_top_at": "K", "distance_to_the_next_valence_band_eV": 0.0}, "ground_state": {"method": "r²SCAN+rVV10", "program": "dft", "energy_above_hull_meV_per_atom": 0, "magnetic_order": "none"}, "notes_on_the_results": {"notes": ["Holes, whose edge lies at K: 2.57 mₑ in the ab plane and 360 along c, with a harmonic mean of 3.84. Their density-of-states mass, with all bands and valleys, is 12.0 mₑ. Two bands meet at the edge, to within 5 meV.", "HSE06 puts the conduction bottom at Γ, so the electrons' masses may differ from these."], "on_the_method": {"known_error": "We have no test on bands as narrow as its electrons' and holes', whose masses depend strongly on the functional, and whose real carriers often hop as small polarons."}}, "run_times": {"this_property": ["r²SCAN+rVV10 single point with band energies, 5 runs (36 atoms, 32 k-points): from 19 s (bands at 2 k-points) to 5.5 min (bands at 320 k-points) on 16 vCPUs, summing to 11 min.", "BoltzTraP2, band interpolation and Boltzmann transport (36 atoms, 15 bands, 126 irreducible k-points): 6 s on 4 vCPUs (AMD EPYC).", "Together these used 3.0 vCPU-hours."]}}